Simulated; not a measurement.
{"formula": "Ba2LaS3", "space_group": "P-3m1", "property": "orbital make-up of the electronic states", "method": {"name": "r²SCAN+rVV10, with Löwdin's projections of the states", "program": "our DFT code", "known_error": "In our tests on 61 crystals, our DFT code and VASP agreed within 0.05 eV on a centre and 1 point on a share nine times in ten, but another choice of orbitals often changes a share by 10 to 60% of itself, and typically moves a centre by 0.1 eV, or by 0.3 for an early metal's d and 0.7 for a metal's p."}, "notes": ["Our DFT code projects the states on free atoms' orbitals, made orthogonal by Löwdin's method, and our own script averages over energy, so counts and shares are approximate.", "A shell's centre is the mean energy of the middle 80% of its filled states, over all its element's atoms, and its marks are the means around their 10% and 90% points. Its count includes its share of the bonds, so a formally empty shell has one too.", "Energies are from the Fermi level, and states are counted down to −12 eV, or −17 for Ba 5p, La 5d and S 3p. A shell may have gaps between its marks, so its centre is a mean and needn't be a level. Weight in a distant band can pull a mark far out, and the centre too.", "Densities of states are of both spins, and are converged to about 5%, except beside narrow peaks and in dips. Those at the Fermi level are averaged over about 0.1 eV, so beside a steep edge they take in its tail.", "The rest of the states lies in shells that aren't named, such as most elements' outer s, or in no orbital, as between the atoms. Most metals' empty p shells aren't projected on, so their neighbours' counts and shares take in part of that weight.", "The empty d shell of Ba is projected on for the shares, and not for the counts.", "The d shells of Ba and La are wide enough to take in part of the neighbours' states, so their weight in the filled states and at the Fermi level can be too high.", "The f shell of La is empty in the free atom, so its count is mixed in from other states, and its weight in the filled states and at the Fermi level depends much on the projection.", "These states are calculated without spin–orbit coupling, which would split Ba 5p."], "structure": {"cell": {"a": 4.338, "c": 10.894}, "sites": [["Ba", "2d", "1/3", "2/3", 0.3277], ["La", "1a", 0, 0, 0], ["S", "1b", 0, 0, 0.5], ["S", "2d", "1/3", "2/3", 0.8532]], "relaxed_in": "r²SCAN+rVV10", "starting_structure": "a calculated one from the Open Quantum Materials Database"}, "values": {"filled_shells": {"Ba 5p": {"electrons_per_atom": 6.0, "centre_eV": -14.1, "lower_mark_eV": -14.9, "upper_mark_eV": -12.9}, "La 5d": {"electrons_per_atom": 2.0, "centre_eV": null, "lower_mark_eV": null, "upper_mark_eV": -0.2}, "La 4f": {"electrons_per_atom": 0.2, "centre_eV": -3.31, "lower_mark_eV": -4.4, "upper_mark_eV": -0.2}, "S 3p": {"electrons_per_atom": 5.1, "centre_eV": -3.93, "lower_mark_eV": -4.8, "upper_mark_eV": -3.2}}, "states_at_the_fermi_level_per_eV_per_atom": 0.29, "mean_states_per_eV_per_atom_in_ranges_from_the_fermi_level": {"−1.5 to 0 eV": 0.11, "−0.3 to 0 eV": 0.27, "0 to 0.3 eV": 0.39, "0 to 1.5 eV": 1.13}, "shares_at_the_fermi_level_percent": {"La 5d": 48, "Ba 5d": 33, "La 4f": 7, "S 3p": 6, "the rest": 5}, "states_at_the_fermi_level_per_eV_per_atom_of_its_element": {"Ba 5d": 0.29, "La 5d": 0.83, "La 4f": 0.13, "S 3p": 0.036}}, "ground_state": {"method": "r²SCAN+rVV10", "program": "our DFT code", "energy_above_hull_meV_per_atom": 29, "magnetic_order": "none"}, "notes_on_the_results": {"notes": ["Part of La 5d lies far down, among the s bands, which pull its lower mark down to −11.2 eV, and can pull its centre too, which comes out at −3.89 eV, so neither is given as a value.", "Within 1.5 eV of the Fermi level the density of states, per eV and atom and averaged over about 0.1 eV, is highest (3.81) at +1.45 eV. Unaveraged, it is under 0.002, as in a gap or a very light band, from about −2.97 to −0.87 eV."]}, "run_times": {"this_property": ["Our DFT code, r²SCAN+rVV10 single point with density of states, 2 runs (6 atoms, 400 k-points, 1,944-point k-mesh for the density of states): 13 to 15 s each on 16 vCPUs (AMD EPYC).", "Of these, the runs added for the analysis of the shells (methods run: r²SCAN+rVV10) used 3.5 vCPU-minutes.", "Of these, the runs added for the analysis of the Fermi level (methods run: r²SCAN+rVV10) used 4.0 vCPU-minutes.", "A calculation may also rest on runs that weren't added for it."]}}